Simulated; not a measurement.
{"formula": "CsGaBr3", "space_group": "P2_1/c", "property": "refractive index and optical absorption", "method": {"name": "r²SCAN+rVV10 by independent particles, moved to HSE06's gap, without excitons, local fields, phonons or spin–orbit coupling", "program": "dft", "known_error": "In our tests on 54 crystals with direct gaps over 1.2 eV, it missed the refractive index measured below the gap by 3% on average, while Abbe numbers were about a quarter too high, and absorption near the edge was often only half the measured."}, "notes": ["The onsets rest on HSE06's gap, which is too narrow in such halides, and leave out excitons, which lower a real edge and so take back part of that error. In our tests on five, that gap lay from 1.5 eV under the measured edge of absorption to 0.3 above it.", "Coordinates of k are in the reciprocal axes of the conventional cell.", "The remaining notes are on the crystal's structure and ground state.", "The gap of a halide in r²SCAN+rVV10 is typically 25 to 35% too narrow, by our tests."], "caution": "Some of these results are doubtful; see the notes after them.", "structure": {"cell": {"a": 7.57, "b": 8.311, "c": 13.777, "beta": 121.57}, "sites": [["Cs", "4e", 0.2141, 0.0943, 0.2556], ["Ga", "4e", 0.0917, 0.6159, 0.0526], ["Br", "4e", 0.1439, 0.177, 0.9653], ["Br", "4e", 0.3034, 0.726, 0.9883], ["Br", "4e", 0.3085, 0.5631, 0.2524]], "relaxed_in": "r²SCAN+rVV10", "starting_structure": "a guess, made by putting other elements into another crystal's structure, and relaxing or resizing it with learned potentials"}, "values": {"refractive_index_at_long_wavelengths": 1.81, "electronic_permittivity": 3.26, "refractive_index_at_589_nm": 1.85, "refractive_index_at_589_nm_by_polarisation": {"along b": 1.84, "nearly perpendicular to the bc plane": 1.85, "at 6° from c": 1.86}, "birefringence_at_long_wavelengths": 0.028, "birefringence_at_589_nm": 0.023, "abbe_number": 24, "onset_of_direct_absorption_at_1_per_μm_eV": 4.31, "onset_above_band_gap_eV": 0.01, "onset_of_direct_absorption_at_10_per_μm_eV": 4.34, "direct_absorption_at_589_nm_per_μm": 0, "efficiency_of_an_ideal_solar_cell_0.5_μm_thick_by_direct_absorption_percent": 0.0}, "ground_state": {"method": "r²SCAN+rVV10", "program": "dft", "energy_above_hull_meV_per_atom": 0, "magnetic_order": "none"}, "notes_on_the_results": {"notes": ["Every transition is moved up by 0.62 eV, which makes the least direct gap 4.31 eV, as in HSE06. That is also its band gap, to within 0.02 eV.", "The transition across r²SCAN+rVV10's least direct gap, at a point near k = (0.01, 0.42, 0.22), is allowed: its Kane energy 2|p|²/m is 1.04 eV, as a mean over polarisations. Another strong transition lies only 0.07 eV higher, and isn't counted.", "The polarisations' onsets lie close together: their spread, from where one reaches 1 per μm to where all do, is 0.01 eV.", "Up to 11 eV, the mean ε₂, smoothed by 0.1 eV, has peaks of 1.9 at 4.6 eV, 2.6 at 5.8 eV, 4.9 at 7.2 eV and 4.9 at 8.3 eV."]}, "run_times": {"this_property": ["HSE06 single point with band energies (20 atoms, 8 k-points, bands at 6 k-points): 35 s on 32 vCPUs (Intel Xeon).", "r²SCAN+rVV10 single point with independent-particle optics (20 atoms, 24 k-points, 12-point k-mesh for the optics, 211 bands, k·p interpolation between the k-points): 27 s on 16 vCPUs (AMD EPYC).", "r²SCAN+rVV10 single point with independent-particle optics (20 atoms, 24 k-points, 1 k-point for the optics, 58 empty bands): 29 s on 16 vCPUs (Intel Xeon).", "Together these used 34 vCPU-minutes."]}}